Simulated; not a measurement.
{"formula": "Na2MgPb", "space_group": "P6_3/mmc", "property": "Seebeck coefficient against doping and temperature", "of": {"carriers": "electrons"}, "method": {"name": "Boltzmann equation at a constant relaxation time, on HSE06's bands with spin–orbit coupling, as our own script fitted them to its levels and r²SCAN's", "program": "The DFT code and BoltzTraP2 26.3.1", "known_error": "In our tests on five undoped semimetals at 300 K, it had the wrong sign in two, and missed the measured coefficients by 8 to 79 μV/K, while it gave another, Fe₂VAl, a false gap of about 1 eV. In later tests with the DFT code on ScAs and WSi₂, whose bands overlap by over 1 eV, it had the right signs, and missed their small coefficients by up to 7 μV/K. Our only test on a doped crystal whose bands overlap by over 0.1 eV in r²SCAN was Cu₃SbSe₄, which is really a semiconductor, and there it missed measured coefficients by up to 370 μV/K. Our checks add no k-points between the lines that a note describes, so a value can occasionally be off by several times what they show, above all where many bands cross near an edge, as in a supercell."}, "notes": ["Each mass is that of one parabolic band with as many electrons and the same conductivity or Seebeck coefficient. Those are of the electrons alone, and count the undoped crystal's own among them.", "The values without an axis are for grains of all orientations side by side.", "While one sign of carrier conducts, the coefficient depends on how the relaxation time changes with energy, and not on its length. The second set of values has scattering in proportion to the density of states, which in doped crystals missed measurements by more, nearly always falling short, and sometimes had the wrong sign. Among undoped semimetals it had the measured sign in CoSi, NbP, NbAs, TaAs and ScAs, but on r²SCAN's bands not in Fe₂VAl.", "Doping only moves the Fermi level in the static crystal's bands, which is crude at 10²¹ per cm³. Phonon drag and polarons are left out, and whether the crystal can be so doped or so heated isn't calculated."], "caution": "Some of these results are doubtful; see the notes after them.", "values": {"net_doping_per_cm3": [1e+18, 1e+19, 1e+20, 1e+21], "seebeck_coefficient_microvolt_per_K": {"300 K": [3, 3, -10, -33], "600 K": [-6, -9, -40, -64], "900 K": [-25, -28, -60, -89]}, "seebeck_coefficient_with_scattering_by_density_of_states_microvolt_per_K": {"300 K": [10, 10, 15, -1], "600 K": [15, 16, 20, -7], "900 K": [10, 11, 16, -8]}, "seebeck_coefficient_by_axis_microvolt_per_K": {"a": {"300 K": [11, 11, 2, -30], "600 K": [10, 8, -18, -59], "900 K": [-1, -4, -32, -84]}, "c": {"300 K": [-64, -64, -63, -39], "600 K": [-130, -131, -132, -73], "900 K": [-178, -179, -176, -100]}}, "conductivity_over_relaxation_time_1e18_per_ohm_m_s": {"300 K": [17, 17, 17, 80], "600 K": [18, 18, 20, 76], "900 K": [21, 21, 23, 73]}, "conductivity_over_relaxation_time_by_axis_1e18_per_ohm_m_s": {"a": {"300 K": [23, 23, 21, 80], "600 K": [25, 24, 24, 76], "900 K": [28, 28, 28, 73]}, "c": {"300 K": [5.0, 5.4, 9.7, 80], "600 K": [6.2, 6.6, 11, 77], "900 K": [8.6, 9.0, 13, 73]}}, "undoped_seebeck_coefficient_microvolt_per_K": {"300 K": 3, "600 K": -6, "900 K": -25}, "undoped_seebeck_coefficient_with_scattering_by_density_of_states_microvolt_per_K": {"300 K": 10, "600 K": 15, "900 K": 10}, "undoped_seebeck_coefficient_by_axis_microvolt_per_K": {"a": {"300 K": 11, "600 K": 10, "900 K": -1}, "c": {"300 K": -64, "600 K": -130, "900 K": -178}}, "undoped_conductivity_over_relaxation_time_1e18_per_ohm_m_s": {"300 K": 17, "600 K": 18, "900 K": 21}, "undoped_conductivity_over_relaxation_time_by_axis_1e18_per_ohm_m_s": {"a": {"300 K": 23, "600 K": 25, "900 K": 28}, "c": {"300 K": 5.0, "600 K": 6.2, "900 K": 8.6}}, "undoped_carriers_of_each_sign_per_cm3": {"300 K": 5.2e+19, "600 K": 6.6e+19, "900 K": 9.4e+19}, "fermi_level_above_the_conduction_band_bottom_eV": {"300 K": [0.12, 0.13, 0.2, 0.47], "600 K": [0.12, 0.13, 0.19, 0.46], "900 K": [0.11, 0.12, 0.17, 0.44]}, "conductivity_mass_in_electron_masses": {"300 K": [0.27, 0.27, 0.29, 0.35], "600 K": [0.28, 0.28, 0.29, 0.37], "900 K": [0.3, 0.3, 0.31, 0.39]}, "seebeck_mass_in_electron_masses": {"300 K": [0.4, 0.41, 0.5, 1.1], "600 K": [0.53, 0.54, 0.65, 1.1], "900 K": [0.7, 0.71, 0.78, 1.1]}, "highest_power_factor_over_relaxation_time_1e10_W_per_m_K2_s": {"300 K": 11, "600 K": 33, "900 K": 58}, "doping_at_that_power_factor_per_cm3": {"300 K": 4e+20, "600 K": 7e+20, "900 K": 1e+21}, "seebeck_coefficient_at_that_power_factor_microvolt_per_K": {"300 K": -51, "600 K": -75, "900 K": -89}, "with_a_coefficient_of_at_least_100_microvolt_per_K": {"highest_power_factor_over_relaxation_time_1e10_W_per_m_K2_s": {"900 K": 55}, "doping_at_that_power_factor_per_cm3": {"900 K": 7e+20}, "seebeck_coefficient_at_that_power_factor_microvolt_per_K": {"900 K": -100}}, "overlap_of_these_bands_eV": 0.29}, "structure": {"cell": {"a": 5.094, "c": 10.13}, "sites": [["Na", "4f", "1/3", "2/3", 0.5803], ["Mg", "2b", 0, 0, 0.25], ["Pb", "2c", "1/3", "2/3", 0.25]], "relaxed_in": "r²SCAN", "starting_structure": "a measured one from the Crystallography Open Database"}, "ground_state": {"method": "r²SCAN", "program": "dft", "energy_above_hull_meV_per_atom": 0, "magnetic_order": "none"}, "notes_on_the_results": {"notes": ["The bands are r²SCAN's, corrected by a fit to HSE06's own levels at 38 k-points. Near the edges the fit misses a point that is left out of it by about 6 meV, on average.", "The bands have an overlap of 0.29 eV. A narrow gap or an overlap can change much with the method, and these results with it.", "Within 0.3 eV of their bottom, the conduction bands have minima at K (2 valleys), at a point near k = (0.5, 0, 0.36) (6 valleys, 0.25 eV higher) and at Γ (one valley, 0.29 eV higher). Here k is in the reciprocal axes of the conventional cell. Valleys with a barrier of under 15 meV between them count as one. Where two bands cross, the interpolation can make the crossing look like a valley.", "The sums count the calculated bands' states within 1.2 eV of the band edges, with BoltzTraP2's limit on the Fermi function's argument (fd._FD_XMAX) set to 60. For the second set, our script finds the mean squared velocity at each energy in bins of 0.005 meV, on up to eight randomly shifted k-meshes.", "BoltzTraP2 interpolated the bands from 770 k-points that symmetry leaves distinct, and misses further points near the edges by about 2 meV. The crystal's lattice planes lie up to 10.1 Å apart, so each k-point near a band edge was put on a line of 16 across the zone, at right angles to those planes. As a check, the sums were repeated with lines of half as many, and with a Fourier series that is smoother from one line to the next, and on a coarser mesh of the interpolated bands, each time with other random shifts. That changes the given tables of Seebeck coefficients and conductivities by 3% or less, with a coefficient's size taken as at least 86 μV/K and at most 500.", "If the real crystal has a gap, even HSE06 may leave it too narrow or closed, since the structure was relaxed without one, which can move the bonds that set it.", "The undoped crystal's own electrons and holes change the coefficient by 10 μV/K or more up to 10²⁰ per cm³ at 300 K, up to 10²⁰ at 600 K and up to 10²⁰ at 900 K, and the second set's often at heavier doping and lower temperature too. Those values, of which some even have their sign reversed, hang on the overlap, and on giving electrons and holes the same relaxation time.", "The undoped values hang on the overlap, and the coefficient above all on the assumption that electrons and holes have the same relaxation time. At 600 and 900 K the two sets disagree even in its sign, so the bands alone don't settle it.", "The highest power factor is sought among the dopings of 10¹⁷ to 10²¹ per cm³ that give the coefficient the carriers' own sign, and leave the Fermi level within 0.5 eV of the overlap. At 900 K it is still rising at one of those limits. At 300, 600 and 900 K its coefficient is under 100 μV/K in size, so the carriers' own conduction of heat would leave a poor thermoelectric.", "The remaining notes are on the crystal's structure and ground state.", "An estimate puts this formula's other structure higher. It rests on a stored DFT result in the DFT code's r²SCAN+rVV10, shifted by a fit to the scale of the DFT code's r²SCAN. Only the shift depends on a structure that a learned potential relaxed.", "The ground state's bands, in r²SCAN, touch or overlap only slightly, and that functional can close a real gap."]}, "run_times": {"this_property": ["r²SCAN+SOC single point with band energies, 8 runs (8 atoms, 256 k-points): from 7 s (bands at 8 k-points) to 23 s (bands at 137 k-points) on 16 vCPUs (AMD EPYC), summing to 99 s.", "Gaussian-process model of a hybrid's correction to the bands, 3 runs: 2 s each on 4 vCPUs (AMD EPYC), summing to 6 s.", "HSE06+SOC single point with band energies, 2 runs (8 atoms, 32 k-points, light settings): 88 s (bands at 12 k-points) and 96 s (bands at 18 k-points) on 16 vCPUs (AMD EPYC).", "r²SCAN+SOC single point with band energies, 3 runs (8 atoms, 256 k-points, bands at 157 k-points): 24 to 98 s each on 16 vCPUs (Intel Xeon), summing to 3.5 min.", "BoltzTraP2, band interpolation and Boltzmann transport, 4 runs (8 atoms, 7 bands): from 23 s to 46 s (both of those: 770 irreducible k-points) on 4 vCPUs (AMD EPYC), summing to 2.5 min.", "BoltzTraP2, band interpolation and search for valleys (8 atoms, 7 bands, 305 irreducible k-points): 14 s on 4 vCPUs (AMD EPYC).", "Together these used 2.4 vCPU-hours."]}}